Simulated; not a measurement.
{"formula": "CaIrBi2", "space_group": "P4/nmm", "property": "plasma frequency and Fermi velocity", "method": {"name": "r²SCAN+rVV10", "program": "The DFT code and BoltzTraP2 26.3.1", "known_error": "In our tests on 28 metals, its plasma frequencies missed the measured ones by 13% in the median and were mostly too high, most of all in the magnets Fe and FeSn, at 1.7 and 2.6 times the measured."}, "notes": ["BoltzTraP2 interpolated the bands from 12555 irreducible k-points. The sums over the Fermi surface are at 300 K, without spin–orbit coupling. The plasma frequency is Drude's, unscreened. All electrons are taken to have one mean free path λ, which isn't calculated. Correlations that make electrons heavier are left out."], "values": {"plasma_frequency_eV": 5.33, "rms_fermi_velocity_1e5_m_per_s": 7.71, "resistivity_times_mean_free_path_1e-16_ohm_m2": 15.7, "lowest_plasma_frequency_eV": 2.24, "highest_plasma_frequency_eV": 6.33, "resistivity_times_mean_free_path_along_best_axis_1e-16_ohm_m2": 11.6, "resistivity_times_mean_free_path_along_worst_axis_1e-16_ohm_m2": 53.2}, "structure": {"origin_choice": 2, "cell": {"a": 4.496, "c": 9.801}, "sites": [["Ca", "2c", 0.25, 0.25, 0.2359], ["Ir", "2a", 0.75, 0.25, 0], ["Bi", "2b", 0.75, 0.25, 0.5], ["Bi", "2c", 0.25, 0.25, 0.8373]], "relaxed_in": "r²SCAN+rVV10", "starting_structure": "a calculated one from the Alexandria database"}, "ground_state": {"method": "r²SCAN+rVV10", "program": "dft", "energy_above_hull_meV_per_atom": 92, "magnetic_order": "none"}, "notes_on_the_results": {"notes": ["The plasma frequency is 6.33 eV in the ab plane and 2.24 along c, with a root mean square of 5.33. On their own k-mesh, these sums have 0.45 states per eV and atom at the Fermi level.", "The resistivity times λ is 11.6 × 10⁻¹⁶ Ω m² in the ab plane and 53.2 along c, with a harmonic mean of 15.7."]}, "run_times": {"this_property": ["r²SCAN+rVV10 single point with band energies (8 atoms, 216 k-points, bands at 50 k-points): 25 s on 4 vCPUs (Intel Xeon).", "r²SCAN+rVV10 single point with band energies, 20 runs (8 atoms, 216 k-points): from 5 s (bands at 115 k-points) to 75 s (bands at 1,794 k-points) on 16 vCPUs, summing to 11 min.", "BoltzTraP2, band interpolation and Boltzmann transport, 5 runs (8 atoms, 5 bands): from 4 s (50 irreducible k-points) to 25 s (1,680 irreducible k-points) on 4 vCPUs, summing to 50 s.", "BoltzTraP2, band interpolation and Boltzmann transport, 2 runs (8 atoms, 5 bands): 2.7 min (4,609 irreducible k-points) and 14 min (12,555 irreducible k-points) on 32 vCPUs.", "Together these used 12 vCPU-hours."]}}